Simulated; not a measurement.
{"formula": "KTlPb2Cl6", "space_group": "R3", "property": "spin–orbit splittings at the band edges", "method": {"name": "r²SCAN with spin–orbit coupling", "program": "dft", "known_error": "In our tests on 11 semiconductors with no atom heavier than tellurium, r²SCAN's split-off energies were typically 5% under the measured ones (in Carrier and Wei, arXiv:cond-mat/0403409), while its gaps are usually too narrow, and its spin splittings have had only one test against measurement (Sakano et al., arXiv:1205.3005)."}, "notes": ["The bands, and so the gap, were made self-consistent with spin–orbit coupling, with no atom moved.", "Coordinates of k are in the reciprocal axes of the conventional cell.", "The remaining notes are on the crystal's structure and ground state.", "Without spin–orbit coupling, the gap in r²SCAN+rVV10 of a halide of Tl or Pb is typically about 10% too narrow.", "With spin–orbit coupling a gap in r²SCAN+rVV10 is usually too narrow, so it needn't be nearer the real one than the gap without."], "structure": {"cell": {"a": 7.827, "c": 18.131}, "sites": [["K", "3a", 0, 0, 0], ["Tl", "3a", 0, 0, 0.4941], ["Pb", "3a", 0, 0, 0.2278], ["Pb", "3a", 0, 0, 0.7244], ["Cl", "9b", 0.0693, 0.3733, 0.2921], ["Cl", "9b", 0.0818, 0.7157, 0.7963]], "relaxed_in": "r²SCAN+rVV10", "starting_structure": "a calculated one from the Alexandria database"}, "values": {"r²SCAN_gap_without_the_coupling_eV": 3.69, "r²SCAN_gap_with_the_coupling_eV": 2.59, "valence_top_at": "near k = (0.02, 0.02, 0)", "conduction_bottom_at": "near k = (0.13, 0, 0)", "valence_spin_splitting_meV": 22, "valence_spin_splitting_coefficient_α_eV_Å": 0.33, "conduction_spin_splitting_meV": 320, "conduction_spin_splitting_coefficient_α_eV_Å": 1.5}, "ground_state": {"method": "r²SCAN+rVV10", "program": "dft", "energy_above_hull_meV_per_atom": 56, "magnetic_order": "none"}, "notes_on_the_results": {"notes": ["Without the coupling, neither edge is a threefold level that lies clear of the other bands, so no split-off energy is given.", "Spins at the valence edge: the band's two branches lie 22 meV apart. The edge lies 0.033 Å⁻¹ from Γ, where time reversal makes them meet, and 4.1 meV higher than the band there. Near Γ they part by 2αk, with a linear coefficient α of 0.33 eV Å across [0 0 1] and next to nothing along it. The spins circle round the point at right angles to k, in Rashba's pattern. Their component along any one axis makes up at most 50% of their squared length, with each direction of k weighted by its splitting squared. Rashba's pattern makes up 99% of the spins' squared length, with the same weights.", "Spins at the conduction edge: the band's two branches lie 321 meV apart. The edge lies 0.116 Å⁻¹ from Γ, where time reversal makes them meet, and 83 meV lower than the band there. Near Γ they part by 2αk, with a linear coefficient α of 1.52 eV Å across [0 0 1] and 0.33 along it. The spins circle round the point at right angles to k, in Rashba's pattern. Their component along any one axis makes up at most 45% of their squared length, with each direction of k weighted by its splitting squared. Rashba's pattern makes up 89% of the spins' squared length, with the same weights."]}, "run_times": {"this_property": ["r²SCAN single point, 2 runs (10 atoms): 7 s (3×3×3 k-mesh) and 11 s (5×5×5 k-mesh) on 4 vCPUs (Intel Xeon).", "r²SCAN single point with band energies, 4 runs (10 atoms, 3×3×3 k-mesh): from 10 s (bands at 15 k-points) to 15 s (bands at 47 k-points) on 4 vCPUs (Intel Xeon), summing to 52 s.", "r²SCAN+SOC single point with band energies (10 atoms, 3×3×3 k-mesh, with a search for the band edges over many further k-points): 22 s on 16 vCPUs (AMD EPYC).", "Together these used 11 vCPU-minutes."]}}